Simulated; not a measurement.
{"formula": "C19H20INO3", "space_group": "P1", "property": "effective masses", "method": {"name": "r²SCAN+rVV10 without spin–orbit coupling or phonons, as the bare bands' conductivity masses, averaged over each edge's carriers at 300 K", "program": "The DFT code and BoltzTraP2 26.3.1", "known_error": "We have no test on crystals of molecules, whose masses depend strongly on the functional, and whose real carriers often hop as small polarons."}, "notes": ["A carrier's mass is the harmonic mean over directions.", "The distance to the next band is the least at one k-point, among the states within 0.1 eV of the edge.", "Values are capped at 50 mₑ. A heavier mass is only rough, and the interpolation's noise can make it far too light.", "Coordinates of k are in the reciprocal axes of the conventional cell."], "caution": "The crystal's structure or ground state is in some doubt; see the notes after the results.", "values": {"electron_mass_mₑ": 2.0, "electron_masses_by_direction_mₑ": {"at 5° from a": 0.73, "at 8° from the normal to the ac plane": 15, "at 6° from c": 33}, "electron_density_of_states_mass_mₑ": 4.2, "effective_density_of_conduction_states_at_300_K_per_cm3": 2.1e+20, "conduction_bottom_at": "zone-boundary point k = (0, 0, 0.5)", "distance_to_the_next_conduction_band_eV": 1.11, "hole_mass_mₑ": 1.8, "hole_masses_by_direction_mₑ": {"along a": 0.62, "at 13° from the normal to the ac plane": 27, "at 13° from c": "over 50"}, "hole_density_of_states_mass_mₑ": 4.7, "effective_density_of_valence_states_at_300_K_per_cm3": 2.5e+20, "valence_top_at": "zone-boundary point k = (0, 0, 0.5)", "distance_to_the_next_valence_band_eV": 0.59}, "structure": {"cell": {"a": 6.199, "b": 8.166, "c": 9.17, "alpha": 67.25, "beta": 89.15, "gamma": 86.97}, "sites": [["C", "1a", 0, 0, 0], ["C", "1a", 0.0142, 0.4808, 0.1515], ["C", "1a", 0.0537, 0.5128, 0.9905], ["C", "1a", 0.1136, 0.0787, 0.6866], ["C", "1a", 0.1535, 0.5524, 0.2294], ["C", "1a", 0.1835, 0.092, 0.9421], ["C", "1a", 0.2414, 0.1321, 0.783], ["C", "1a", 0.283, 0.6119, 0.7581], ["C", "1a", 0.3215, 0.6487, 0.1513], ["C", "1a", 0.3656, 0.6764, 0.9915], ["C", "1a", 0.4972, 0.2583, 0.5799], ["C", "1a", 0.5411, 0.7796, 0.9083], ["C", "1a", 0.6873, 0.8442, 0.9787], ["C", "1a", 0.7019, 0.3176, 0.1475], ["C", "1a", 0.7359, 0.3574, 0.9862], ["C", "1a", 0.8381, 0.3813, 0.228], ["C", "1a", 0.8706, 0.9442, 0.9049], ["C", "1a", 0.9081, 0.4541, 0.9078], ["C", "1a", 0.9308, 0.9849, 0.747], ["H", "1a", 0.1049, 0.9423, 0.374], ["H", "1a", 0.1184, 0.5351, 0.3506], ["H", "1a", 0.1598, 0.1058, 0.5653], ["H", "1a", 0.1832, 0.7179, 0.6711], ["H", "1a", 0.2502, 0.4849, 0.7531], ["H", "1a", 0.2671, 0.0968, 0.142], ["H", "1a", 0.3573, 0.9297, 0.3825], ["H", "1a", 0.3787, 0.3442, 0.4933], ["H", "1a", 0.4523, 0.6334, 0.7315], ["H", "1a", 0.4243, 0.7065, 0.211], ["H", "1a", 0.53, 0.1363, 0.5589], ["H", "1a", 0.558, 0.8082, 0.7834], ["H", "1a", 0.5677, 0.2391, 0.207], ["H", "1a", 0.6446, 0.3283, 0.5697], ["H", "1a", 0.6259, 0.3098, 0.9224], ["H", "1a", 0.6728, 0.819, 0.1036], ["H", "1a", 0.8139, 0.3568, 0.3518], ["H", "1a", 0.839, 0.9404, 0.6708], ["H", "1a", 0.9259, 0.4848, 0.7827], ["H", "1a", 0.9543, 0.969, 0.1222], ["O", "1a", 0.2327, 0.0121, 0.3394], ["O", "1a", 0.3134, 0.1451, 0.0298], ["O", "1a", 0.4244, 0.22, 0.7371], ["N", "1a", 0.2348, 0.6028, 0.9179], ["I", "1a", 0.7424, 0.769, 0.4478]], "relaxed_in": "r²SCAN+rVV10", "starting_structure": "a measured one from the Crystallography Open Database"}, "ground_state": {"method": "r²SCAN+rVV10", "program": "dft", "energy_above_hull_meV_per_atom": 180, "magnetic_order": "none"}, "notes_on_the_results": {"notes": ["Holes, whose edge lies at the zone-boundary point k = (0, 0, 0.5): 0.62 mₑ along a, 27.1 at 13° from the normal to the ac plane and 71 at 13° from c, with a harmonic mean of 1.81. Their density-of-states mass, with all bands and valleys, is 4.66 mₑ. At the edge's own wavevector, the next band lies 0.66 eV lower. Among the states within 0.1 eV of the edge, that vertical distance falls to about 0.59 eV.", "The remaining notes are on the crystal's structure and ground state.", "In our tests on crystals of molecules, so narrow a gap in r²SCAN+rVV10 was typically 25 to 40% narrower than HSE06's, which may itself be too narrow."]}, "run_times": {"this_property": ["r²SCAN+rVV10 single point with band energies, 5 runs (44 atoms, 24 k-points): from 14 s (bands at 71 k-points) to 88 s (bands at 320 k-points) on 16 vCPUs, summing to 4.8 min.", "BoltzTraP2, band interpolation and Boltzmann transport (44 atoms, 2 bands, 579 irreducible k-points): 4 s on 4 vCPUs (AMD EPYC).", "Together these used 77 vCPU-minutes."]}}